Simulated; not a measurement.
{"formula": "Ba8PtAu2", "space_group": "C2/m", "property": "relaxed structure and formation energy", "method": {"name": "r²SCAN", "program": "our DFT code", "known_error": "On alloys and other crystals with few anions or none in our tests, it missed measured formation enthalpies by 0.05 eV per atom and volumes by 1.5% on average. Its competing phases and elements may have used any of our builds. Put on one zero, their energies agreed within 0.13 meV per atom in nine of ten, but about one magnetic run in fifty ended in another state."}, "notes": ["A learned potential took the relaxation's first steps, and DFT finished it. No distortion of lower symmetry was looked for, except any that an order of spins or orbitals brings, so the crystal may be unstable against one.", "The values with spin–orbit coupling rest on a further run, with no atom moved. All the others leave it out. In our tests on six compounds, our DFT code and VASP differed by 0.01 eV per atom on average in the coupling's effect on the formation energy.", "The hull is built from a list of measured and predicted phases of these elements, in the same method. Most of those were relaxed by a learned potential and then loosely by DFT, which in a few left the potential's cell as it was.", "In our tests the cohesive energies of 22 transition metals missed by 0.4 eV per atom on average, and a compound carries its elements' errors in proportion.", "The states at the Fermi level are averaged over about 0.1 eV.", "A label such as Ba1 counts that element's sites, in the structure's order.", "The formation energy is relative to bcc Ba, fcc Pt and fcc Au.", "Our list of phases has no other structure of this formula, so none was compared."], "values": {"formation_energy_eV_per_atom": -0.498, "energy_above_hull_meV_per_atom": 25, "cohesive_energy_eV_per_atom": 3.12, "band_gap_eV": 0.0, "states_at_fermi_level_per_eV_per_atom": 0.99, "unenhanced_sommerfeld_coefficient_mJ_per_K2_per_mol_of_atoms": 2.32, "density_g_per_cm3": 5.22, "volume_Å3_per_atom": 48.84, "magnetic_order": "none", "formation_energy_with_spin_orbit_eV_per_atom": -0.486, "band_gap_with_spin_orbit_eV": 0.0, "states_at_fermi_level_with_spin_orbit_per_eV_per_atom": 0.99, "dimensions_of_bonding": 3, "is_polar": false, "nearest_neighbours_Å": {"Ba–Pt": 3.11, "Ba–Au": 3.28}, "neighbours": {"Ba1": "1 Pt at 3.11 Å and 1 Au at 3.38 Å (Pt–Ba–Au 172°)", "Ba2": "2 Au at 3.28 and 3.55 Å (109° apart) and 1 Ba at 3.98 Å", "Ba3": "1 Pt at 3.13 Å and 2 Au at 3.39 and 3.44 Å", "Pt": "6 Ba (2 at 3.11 and 4 at 3.13 Å) [octahedron, angles 84 to 96°]", "Au": "7 Ba at 3.28 to 3.55 Å"}, "lowest_mixture_of_other_formulas": [{"formula": "Ba3Au", "space_group": "P6_322", "share_of_atoms": 0.364, "formation_energy_eV_per_atom": -0.436, "structure_is_from": "our own calculations"}, {"formula": "Ba3Pt", "space_group": "R-3", "share_of_atoms": 0.364, "formation_energy_eV_per_atom": -0.579, "structure_is_from": "our own calculations"}, {"formula": "Ba2Au", "space_group": "Fd-3m", "share_of_atoms": 0.273, "formation_energy_eV_per_atom": -0.562, "structure_is_from": "Alexandria"}], "energy_above_that_mixture_meV_per_atom": 25}, "structure": {"cell": {"a": 13.994, "b": 10.21, "c": 7.926, "beta": 108.41}, "sites": [["Ba", "4i", 0.1355, 0, 0.7549], ["Ba", "4i", 0.4249, 0, 0.2409], ["Ba", "8j", 0.1435, 0.2045, 0.2501], ["Pt", "2a", 0, 0, 0], ["Au", "4i", 0.3111, 0, 0.5445]], "relaxed_in": "r²SCAN", "before_relaxation": {"source": "a calculated one from the Alexandria database", "space_group": "C2/m", "cell": {"a": 14.183, "b": 10.262, "c": 7.906, "beta": 108.42}, "sites": [["Ba", "4i", 0.1332, 0, 0.75], ["Ba", "4i", 0.422, 0, 0.2342], ["Ba", "8j", 0.1441, 0.2049, 0.2476], ["Pt", "2a", 0, 0, 0], ["Au", "4i", 0.3129, 0, 0.5467]]}}, "notes_on_the_results": {"notes": ["No moments survive from a start with parallel spins."]}, "run_times": {"relaxation_and_ground_state": ["The learned potential PET-MAD, first guess at the structure, which DFT may not use (11 atoms): 17 s on 4 vCPUs (AMD EPYC).", "Our DFT code, r²SCAN single point, 2 runs (11 atoms): 20 s (75 k-points, light settings) and 3.3 min (24 k-points, spin-polarised) on 4 vCPUs (AMD EPYC).", "Our DFT code, r²SCAN single point (11 atoms, 75 k-points, spin-polarised, light settings): 34 s on 16 vCPUs (AMD EPYC).", "Our DFT code, r²SCAN relaxation, 2 runs (11 atoms): 19 s (175 k-points, 2 steps) and 20 s (75 k-points, 6 steps) on 16 vCPUs (AMD EPYC).", "Our DFT code, r²SCAN single point with band energies (11 atoms, 105 k-points, bands at 162 k-points): 34 s on 16 vCPUs (AMD EPYC).", "Our DFT code, r²SCAN single point with density of states (11 atoms, 36 k-points, 288-point k-mesh for the density of states): 17 s on 16 vCPUs (AMD EPYC).", "Our DFT code, r²SCAN+SOC single point with density of states (11 atoms, 36 k-points, 288-point k-mesh for the density of states): 66 s on 16 vCPUs (AMD EPYC).", "Together these used 66 vCPU-minutes."]}}